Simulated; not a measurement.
{"formula": "Tl2US2F2", "space_group": "C2/m", "property": "effective masses", "method": {"name": "r²SCAN+rVV10 without spin–orbit coupling or phonons, as the bare bands' conductivity masses, averaged over each edge's carriers at 300 K", "program": "The DFT code and BoltzTraP2 26.3.1", "known_error": "We have no test on magnets or on f bands, whose masses depend strongly on the functional."}, "notes": ["A carrier's mass is the harmonic mean over directions.", "The distance to the next band is the least at one k-point, among the states within 0.1 eV of the edge.", "A density-of-states mass is that of one band with both spins which would hold as many carriers.", "The moments are held in their order, which a real crystal may have lost at 300 K. Another order, even of nearly the same energy, can halve or double a heavy mass.", "In reality an actinide's 5f bands are much changed by spin–orbit coupling and by correlation, which are left out, so the figures for any edge that is made of them are only a rough guide.", "The remaining notes are on the crystal's structure and ground state.", "A partly filled 5f shell has several states in r²SCAN, and a calculation can end in one that is up to 0.1 eV per atom above the lowest, with another gap and another ranking of the magnetic orders. An order of the 5f electrons can distort a crystal far more here than it really does: in our tests it strained a cubic one by 3.5%.", "The ground state's moments on uranium are the spins alone, without the orbital moments that spin–orbit coupling brings. The real moments on uranium, and their order, may be quite different, or they may vanish.", "r²SCAN puts the filled 5f levels of uranium too high and the empty ones too low, so the real gap may be much wider than r²SCAN's.", "With spin–orbit coupling a gap in r²SCAN+rVV10 is usually too narrow, so it needn't be nearer the real one than the gap without.", "r²SCAN+rVV10 can choose the wrong magnetic order, or give one to a crystal that really has none."], "caution": "Some of these results are doubtful; see the notes after them.", "structure": {"cell": {"a": 11.393, "b": 5.458, "c": 5.406, "beta": 92.76}, "sites": [["Tl", "4i", 0.3407, 0, 0.4304], ["U", "2a", 0, 0, 0], ["S", "2b", 0, 0.5, 0], ["S", "2c", 0, 0, 0.5], ["F", "4i", 0.1846, 0, 0.0135]], "relaxed_in": "r²SCAN+rVV10", "starting_structure": "a calculated one from the Alexandria database"}, "values": {"electron_mass_mₑ": 0.68, "electron_masses_by_direction_mₑ": {"along b": 0.47, "at 13° from a": 0.52, "at 13° from the normal to the ab plane": 2.8}, "electron_density_of_states_mass_mₑ": 1.8, "effective_density_of_conduction_states_at_300_K_per_cm3": 6.2e+19, "conduction_bottom_at": "Γ", "distance_to_the_next_conduction_band_of_its_spin_eV": 0.02, "distance_to_the_conduction_bottom_of_the_other_spin_eV": 0.01, "hole_mass_mₑ": 0.92, "hole_masses_by_direction_mₑ": {"along b": 0.54, "at 5° from c": 0.74, "at 5° from the normal to the bc plane": 18}, "hole_density_of_states_mass_mₑ": 0.97, "effective_density_of_valence_states_at_300_K_per_cm3": 2.4e+19, "valence_top_at": "Γ", "distance_to_the_next_valence_band_of_its_spin_eV": 0.35, "distance_to_the_valence_top_of_the_other_spin_eV": 1.45}, "ground_state": {"method": "r²SCAN+rVV10", "program": "dft", "energy_above_hull_meV_per_atom": 110, "magnetic_order": "ferromagnetic", "kind_of_order_is_decided_in_this_method": false}, "notes_on_the_results": {"notes": ["Spin–orbit coupling, which is left out, takes much of r²SCAN+rVV10's gap, so the real masses may be far from these, and even several times lighter.", "The gap of these bands, 0.63 eV, is well under HSE06's, 1.72, so their edges may be other states than the real ones, or have other shapes.", "The remaining notes are on the crystal's structure and ground state.", "The crystal's relaxation began in space group I4/mmm with 7 atoms in the primitive cell, and didn't keep that symmetry.", "The magnetic order is undecided, since an order that lay near or below parallel spins in rougher runs has no final run on this structure."]}, "run_times": {"this_property": ["r²SCAN+rVV10 single point with band energies, 5 runs (7 atoms, 245 k-points, spin-polarised): from 43 s (bands at 301 k-points) to 1.9 min (bands at 320 k-points) on 16 vCPUs (Intel Xeon), summing to 5.8 min.", "BoltzTraP2, band interpolation and Boltzmann transport (7 atoms, 9 bands, 623 irreducible k-points): 15 s on 4 vCPUs (AMD EPYC).", "Together these used 94 vCPU-minutes."]}}